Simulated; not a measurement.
{"subject": "a clean grain boundary", "material": "Cu (fcc)", "boundary": "Σ85 (920)[001] symmetric tilt boundary", "method": "Plane-wave PAW DFT in our DFT code, at 0 K, without vibrations or spin–orbit coupling. The cell is a periodic bicrystal of 138 atoms, with two equivalent boundaries about 14 Å apart. r²SCAN relaxed its atoms (to 0.01 eV/Å, from a shaken start in place of the program's test for saddles) and its third vector, with the other two held at r²SCAN's bulk lattice. The boundary's energy is the bicrystal's excess over the perfect crystal, on the same k-points in the plane. The work of separation is the energy to part one boundary into two faces in the same repeat, so it has no plastic work and no larger reconstruction. The faces are as the cut leaves them, and may keep part of the boundary. r²SCAN relaxed the faces on a coarser mesh, and their energy is on the bicrystal's. The values in PBEsol and RPBE are single points on r²SCAN's structures, scaled evenly to each method's own bulk volume. The bicrystal's mesh has 64 k-points, a Gaussian smearing of 0.15 eV is extrapolated to none, and the smooth cutoff's middle is 450 eV in r²SCAN, 450 eV in PBEsol and 450 eV in RPBE. The search for lower electronic states was on for these energies.", "search": "Potentials only proposed the structures. 1,386 trials, many with annealing, varied the grains' slide and the boundary's number of atoms, in one coincidence cell alone. Most ran on the learned potential NEP89, and the learned potential PET-MAD ranked the best. The first two searches, which were independent, ended on the same energy. r²SCAN relaxed 3 candidates, and this is the lowest that ended soundly, or the simplest within 0.003 J/m² plus 0.7% of it. The cut is the weakest that the potential found among 110 flat and wavy ones, with the two weakest compared in r²SCAN.", "lab_check": "This sort missed its lab check, of clean boundaries in metals. The median of three of our higher-energy boundaries stood for a polycrystal. The energies were measured hot, and ours are at 0 K. Works of separation are unchecked.", "our_tests": "These are of samples from all our crystals. Of 62 boundaries searched again, about three times as long and from other seeds, 4 fell by 3 to 5% in energy and no other by over 1%. In 30, grains 1.7 times as thick changed the energy by 1.3% on average (at most 6.5%), and the excess volume by 0.03 Å (10% of its mean). Relaxing 13 again, with no symmetry and the program's own tolerances and test for saddles, left 12 within 0.5%, while one grain of the other transformed. On six, VASP's r²SCAN was within 3% of our DFT code's in the work of separation, and in the energy within 4%, or 0.003 J/m² for a twin of 0.02.", "geometry": {"relation": "The upper grain is the lower one turned by 180° about the boundary's normal.", "disorientation_deg": 25.1, "lower_grain's_directions": {"x": "[001]", "y": "[2-90]"}, "r²SCAN_lattice_constants_A": [3.576, 3.576, 3.576], "in_series": ["symmetric tilt about [001], at 25.1° (the tilt angle, which is 0° on (100))"]}, "boundary_energy_J_m2": {"r²SCAN": 0.98, "PBEsol": 1.026, "RPBE": 0.801}, "work_of_separation_J_m2": {"r²SCAN": 2.77, "PBEsol": 2.91, "RPBE": 1.92}, "agreement": "The methods agree on the sign of the boundary's energy, and span 23% of r²SCAN's value. The methods agree on the sign of the work of separation, and span 36% of r²SCAN's value.", "r²SCAN_form": {"about": "A bond joins atoms within 3.05 Å. An atom is disturbed if its nearest shells, of twelve or more atoms, lie, as a root mean square, over a tenth of the shortest bond from their places in either grain. A hole's radius is the distance from its middle to the nearest nucleus. Counts are for one boundary.", "excess_volume_A3_per_A2": 0.25, "repeat_in_coincidence_cells": 1, "repeat's_area_A2": 58.9, "the_boundary's_plane_is": "a mirror", "disturbed_atoms_per_nm2": 28.8, "net_bonds_missing_per_nm2": 8.5, "bonds_cut_in_separation_per_nm2": 59.4, "shortest_distances_A": {"bicrystal": {"Cu–Cu": 2.31}, "bulk": {"Cu–Cu": 2.53}}, "roomiest_hole's_radius_A": {"bicrystal": 2.05, "bulk": 1.79}}, "r²SCAN_sites": {"about": "The 12 most disturbed of the boundary's unlike sites, and then the bulk's.", "columns": ["element", "height_over_the_boundary_A", "in_each_repeat", "bonds", "shortest_bond_A", "mean_bond_A", "voronoi_volume_A3", "bader_charge_e"], "rows": [["Cu", 0.0, 1, 10, 2.38, 2.43, 10.8, -0.09], ["Cu", 0.0, 1, 10, 2.36, 2.4, 10.5, -0.08], ["Cu", 1.15, 2, 10, 2.31, 2.48, 11.8, -0.05], ["Cu", 1.16, 2, 10, 2.32, 2.49, 12.0, -0.05], ["Cu", 0.0, 1, 14, 2.58, 2.8, 14.7, 0.12], ["Cu", 0.0, 1, 14, 2.56, 2.78, 14.4, 0.12], ["Cu", 0.0, 1, 12, 2.54, 2.58, 12.3, 0.0], ["Cu", 0.0, 1, 12, 2.57, 2.61, 12.6, 0.01], ["Cu", 0.0, 1, 12, 2.46, 2.52, 11.4, -0.01], ["Cu", 1.51, 2, 12, 2.36, 2.54, 11.6, 0.02], ["Cu", 1.54, 2, 11, 2.38, 2.52, 11.9, 0.03], ["Cu", 2.24, 2, 12, 2.38, 2.59, 12.1, -0.01], ["Cu", "bulk", null, 12, 2.53, 2.53, 11.4, 0.0]]}, "r²SCAN_other_forms": [{"repeat_in_coincidence_cells": 1, "boundary_energy_J_m2": 1.03, "excess_volume_A3_per_A2": 0.25}, {"repeat_in_coincidence_cells": 1, "boundary_energy_J_m2": 1.05, "excess_volume_A3_per_A2": 0.3}], "r²SCAN_structure": {"about": "The relaxed bicrystal, in Cartesian Å. One boundary lies at z = 13.63, and the other at about 0.", "cell": [[3.576, 0.0, 0.0], [-1.788, 16.483, 0.0], [0.0, 0.0, 27.258]], "atoms": ["Cu -0.89 15.03 0.00", "Cu 0.89 7.66 0.00", "Cu 2.68 0.40 0.00", "Cu -0.89 9.49 0.00", "Cu 0.89 2.24 0.00", "Cu 0.89 11.30 0.00", "Cu 2.68 4.00 0.00", "Cu 2.68 6.11 1.15", "Cu 0.89 13.44 1.16", "Cu 0.89 4.32 1.51", "Cu -0.89 11.65 1.54", "Cu 2.68 2.40 1.76", "Cu 0.89 9.81 1.86", "Cu 0.89 0.67 1.89", "Cu 2.68 8.21 2.22", "Cu 0.89 15.56 2.24", "Cu 0.89 6.48 2.74", "Cu -0.89 13.84 2.77", "Cu 2.68 4.62 3.15", "Cu 0.89 12.03 3.22", "Cu 0.89 2.82 3.47", "Cu -0.89 10.29 3.63", "Cu 2.68 1.09 3.79", "Cu 0.89 8.57 4.03", "Cu -0.89 15.91 4.11", "Cu 2.68 6.81 4.42", "Cu 0.89 14.21 4.50", "Cu 0.89 5.01 4.83", "Cu -0.89 12.46 4.93", "Cu 2.68 3.23 5.22", "Cu 0.89 10.70 5.36", "Cu 0.89 1.50 5.58", "Cu -0.89 8.94 5.76", "Cu 0.89 16.29 5.92", "Cu 0.89 7.17 6.15", "Cu -0.89 14.58 6.27", "Cu 2.68 5.39 6.55", "Cu 0.89 12.85 6.67", "Cu 0.89 3.63 6.96", "Cu -0.89 11.09 7.08", "Cu 2.68 1.90 7.35", "Cu 0.89 9.32 7.48", "Cu 0.89 0.20 7.71", "Cu 2.68 7.54 7.87", "Cu 0.89 14.98 8.05", "Cu 0.89 5.78 8.27", "Cu -0.89 13.25 8.41", "Cu 2.68 4.03 8.70", "Cu 0.89 11.48 8.80", "Cu 0.89 2.28 9.13", "Cu -0.89 9.68 9.21", "Cu 2.68 0.57 9.52", "Cu 0.89 7.92 9.60", "Cu -0.89 15.39 9.84", "Cu 2.68 6.20 10.00", "Cu 0.89 13.66 10.16", "Cu 0.89 4.45 10.41", "Cu -0.89 11.86 10.48", "Cu 2.68 2.64 10.86", "Cu 0.89 10.00 10.89", "Cu 0.89 0.93 11.39", "Cu -0.89 8.28 11.41", "Cu 0.89 15.81 11.74", "Cu 0.89 6.67 11.77", "Cu -0.89 14.08 11.87", "Cu 2.68 4.84 12.09", "Cu 0.89 12.16 12.12", "Cu 0.89 3.04 12.47", "Cu -0.89 10.37 12.48", "Cu 2.68 1.45 13.63", "Cu 0.89 8.82 13.63", "Cu -0.89 16.08 13.63", "Cu 2.68 6.99 13.63", "Cu 0.89 14.24 13.63", "Cu 0.89 5.18 13.63", "Cu -0.89 12.48 13.63", "Cu -0.89 10.37 14.78", "Cu 0.89 3.04 14.79", "Cu 0.89 12.16 15.14", "Cu 2.68 4.84 15.17", "Cu -0.89 14.08 15.39", "Cu 0.89 6.67 15.48", "Cu 0.89 15.81 15.52", "Cu -0.89 8.28 15.85", "Cu 0.89 0.93 15.87", "Cu 0.89 10.00 16.37", "Cu 2.68 2.64 16.40", "Cu -0.89 11.86 16.78", "Cu 0.89 4.45 16.85", "Cu 0.89 13.66 17.10", "Cu 2.68 6.20 17.26", "Cu -0.89 15.39 17.42", "Cu 0.89 7.92 17.66", "Cu 2.68 0.57 17.74", "Cu -0.89 9.68 18.05", "Cu 0.89 2.28 18.12", "Cu 0.89 11.48 18.46", "Cu 2.68 4.03 18.56", "Cu -0.89 13.25 18.84", "Cu 0.89 5.78 18.99", "Cu 0.89 14.98 19.21", "Cu 2.68 7.54 19.39", "Cu 0.89 0.20 19.55", "Cu 0.89 9.32 19.78", "Cu 2.68 1.90 19.90", "Cu -0.89 11.09 20.18", "Cu 0.89 3.63 20.30", "Cu 0.89 12.85 20.59", "Cu 2.68 5.39 20.71", "Cu -0.89 14.58 20.98", "Cu 0.89 7.17 21.11", "Cu 0.89 16.29 21.34", "Cu -0.89 8.94 21.50", "Cu 0.89 1.50 21.68", "Cu 0.89 10.70 21.90", "Cu 2.68 3.23 22.04", "Cu -0.89 12.46 22.33", "Cu 0.89 5.01 22.43", "Cu 0.89 14.21 22.76", "Cu 2.68 6.81 22.83", "Cu -0.89 15.91 23.15", "Cu 0.89 8.57 23.23", "Cu 2.68 1.09 23.47", "Cu -0.89 10.29 23.63", "Cu 0.89 2.82 23.78", "Cu 0.89 12.03 24.04", "Cu 2.68 4.62 24.11", "Cu -0.89 13.84 24.49", "Cu 0.89 6.48 24.52", "Cu 0.89 15.56 25.02", "Cu 2.68 8.21 25.04", "Cu 0.89 0.67 25.37", "Cu 0.89 9.81 25.40", "Cu 2.68 2.40 25.50", "Cu -0.89 11.65 25.72", "Cu 0.89 4.32 25.75", "Cu 0.89 13.44 26.10", "Cu 2.68 6.11 26.10"]}, "run_times": ["search for the boundary's low forms, on the learned potential NEP89 (in LAMMPS) and the learned potential PET-MAD, 2 runs: 477 to 485 s each on 16 vCPUs (AMD EPYC).", "r²SCAN relaxation of the bulk, in our DFT code (1 atoms): 13 s on 16 vCPUs (AMD EPYC).", "r²SCAN relaxation of one form of the boundary, with single points of it and of the perfect crystal, in our DFT code, 3 runs (138 atoms): 352 to 540 s each on 32 vCPUs (AMD EPYC, Intel Xeon).", "r²SCAN single points of the bicrystal and the perfect crystal, in our DFT code, 3 runs (138 atoms): 2,042 to 2,803 s each on 32 vCPUs (AMD EPYC, Intel Xeon).", "search for the weakest cut, on the learned potential PET-MAD (138 atoms): 128 s on 16 vCPUs (AMD EPYC).", "r²SCAN relaxation and single point of the cleaved cell, in our DFT code, 2 runs (138 atoms): 1,374 to 1,609 s each on 32 vCPUs (AMD EPYC).", "PBEsol relaxation of the bulk, in our DFT code (1 atoms): 12 s on 16 vCPUs (AMD EPYC).", "PBEsol single points of the bicrystal and the perfect crystal, in our DFT code (70 atoms): 772 s on 32 vCPUs (AMD EPYC).", "PBEsol single point of the cleaved cell, in our DFT code (138 atoms): 854 s on 32 vCPUs (Intel Xeon).", "RPBE relaxation of the bulk, in our DFT code (1 atoms): 13 s on 16 vCPUs (AMD EPYC).", "RPBE single points of the bicrystal and the perfect crystal, in our DFT code (70 atoms): 1,442 s on 32 vCPUs (Intel Xeon).", "RPBE single point of the cleaved cell, in our DFT code (138 atoms): 703 s on 32 vCPUs (AMD EPYC)."]}